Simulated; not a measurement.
{"formula": "C14H12N4O4", "space_group": "P-1", "property": "relaxed structure and formation energy", "method": {"name": "r²SCAN+rVV10", "program": "dft", "known_error": "On molecular and organic crystals with hydrogen in our tests, none with a Hubbard U, it put 14 formation energies 0.1 eV per atom below their measured enthalpies, and made volumes 5% too small, on average. Its competing phases and elements may have used any of our builds. Put on one zero, their energies agreed within 0.13 meV per atom in nine of ten, but about one magnetic run in fifty ended in another state."}, "notes": ["The hull is built from a list of measured and predicted phases of these elements, in the same method. Most of those were relaxed by a learned potential and then loosely by DFT, which in a few left the potential's cell as it was.", "The formation energy leaves out zero-point energy, which matters with so much hydrogen.", "The cohesive energy is relative to free atoms, and not to free molecules.", "An organic compound can lie far above the hull and still keep, since its bonds change only over high barriers.", "The groups are judged by their atoms' distances, and leave out bonds to metals.", "A label such as C1 counts that element's sites, in the structure's order.", "The formation energy is relative to graphite, H₂ molecules, O₂ molecules and N₂ molecules.", "Our list of phases has no other structure of this formula, so none was compared."], "caution": "Some of these results are doubtful; see the notes after them.", "values": {"formation_energy_eV_per_atom": -0.167, "energy_above_hull_meV_per_atom": 306, "cohesive_energy_eV_per_atom": 5.07, "band_gap_eV": 1.81, "gap_is_direct": false, "least_direct_gap_eV": 1.88, "density_g_per_cm3": 1.53, "volume_Å3_per_atom": 9.57, "magnetic_order": "none", "covalent_groups_of_non_metals_per_formula_unit": {"C13H8N4O3": 1, "CH4O": 1}, "dimensions_of_bonding": 0, "is_polar": false, "nearest_neighbours_Å": {"H–O": 0.99, "C–H": 1.07, "C–N": 1.16, "C–O": 1.28, "C–C": 1.36}, "neighbours": {"C1, C7 and C11": "1 O at 1.28 to 1.36 Å and 2 C at 1.39 to 1.43 Å", "C2": "2 N at 1.33 and 1.34 Å and 1 C at 1.48 Å", "C3": "2 C at 1.39 and 1.43 Å and 1 N at 1.41 Å", "C4 and C13": "1 N at 1.16 Å and 1 C at 1.40 to 1.41 Å (N–C–C 178 to 180°)", "C5 and C10": "3 C at 1.39 to 1.42 Å", "C6": "2 H at 1.09 and 1.10 Å (110° apart), 1 O at 1.44 Å and 1 C at 1.48 Å (O–C–C 109°)", "C8": "3 H at 1.09 Å and 1 N at 1.46 Å", "C9 and C12": "1 H at 1.07 to 1.08 Å, 1 C at 1.36 Å and 1 N at 1.38 to 1.39 Å (C–C–N 106 to 108°)", "C14": "3 H at 1.09 Å and 1 O at 1.43 Å", "H1, H2, H3, H4, H5, H6, H7, H10, H11 and H12": "1 C at 1.07 to 1.10 Å", "H8 and H9": "1 O at 0.99 to 1.01 Å, facing 1 O at 1.57 to 1.64 Å (O–H···O 158 to 164°)", "O1": "1 C at 1.28 Å", "O2": "2 C at 1.36 and 1.44 Å (116° apart)", "O3 and O4": "1 H at 0.99 to 1.01 Å and 1 C at 1.34 to 1.43 Å", "N1 and N3": "3 C at 1.33 to 1.46 Å", "N2 and N4": "1 C at 1.16 Å"}, "lowest_mixture_of_other_formulas": [{"formula": "NH4CH2O2N", "space_group": "Ibam", "share_of_atoms": 0.647, "formation_energy_eV_per_atom": -0.731, "structure_is_from": "the Materials Project"}, {"formula": "C", "share_of_atoms": 0.353}], "energy_above_that_mixture_meV_per_atom": 306}, "structure": {"cell": {"a": 7.803, "b": 8.444, "c": 10.63, "alpha": 94.93, "beta": 104.65, "gamma": 103.64}, "sites": [["C", "2i", 0.0177, 0.2577, 0.3581], ["C", "2i", 0.0292, 0.8251, 0.3154], ["C", "2i", 0.0435, 0.2791, 0.4973], ["C", "2i", 0.1226, 0.3723, 0.1804], ["C", "2i", 0.1371, 0.3832, 0.3155], ["C", "2i", 0.1471, 0.2813, 0.7707], ["C", "2i", 0.1746, 0.4095, 0.5847], ["C", "2i", 0.1683, 0.9686, 0.1571], ["C", "2i", 0.2331, 0.9524, 0.5045], ["C", "2i", 0.268, 0.5185, 0.4046], ["C", "2i", 0.2882, 0.5339, 0.5395], ["C", "2i", 0.2893, 0.0162, 0.4042], ["C", "2i", 0.3814, 0.6385, 0.3547], ["C", "2i", 0.4113, 0.7232, 0.9608], ["H", "2i", 0.0732, 0.0424, 0.124], ["H", "2i", 0.1389, 0.3181, 0.8693], ["H", "2i", 0.1289, 0.8525, 0.0903], ["H", "2i", 0.2555, 0.2175, 0.7757], ["H", "2i", 0.2915, 0.9797, 0.6092], ["H", "2i", 0.3079, 0.0366, 0.1628], ["H", "2i", 0.279, 0.6422, 0.9601], ["H", "2i", 0.2851, 0.8222, 0.811], ["H", "2i", 0.3983, 0.684, 0.7113], ["H", "2i", 0.4073, 0.1137, 0.4054], ["H", "2i", 0.4558, 0.8225, 0.0448], ["H", "2i", 0.4874, 0.348, 0.0286], ["O", "2i", 0.1022, 0.864, 0.7207], ["O", "2i", 0.1949, 0.4302, 0.7161], ["O", "2i", 0.4014, 0.7894, 0.8408], ["O", "2i", 0.4154, 0.6606, 0.6207], ["N", "2i", 0.0693, 0.8325, 0.4468], ["N", "2i", 0.1118, 0.363, 0.069], ["N", "2i", 0.1628, 0.9341, 0.2881], ["N", "2i", 0.4705, 0.735, 0.3098]], "relaxed_in": "r²SCAN+rVV10", "before_relaxation": {"source": "a measured one from the Crystallography Open Database", "space_group": "P-1", "cell": {"a": 8.021, "b": 8.583, "c": 10.689, "alpha": 94.19, "beta": 104.4, "gamma": 104.89}, "sites": [["C", "2i", 0.0169, 0.2552, 0.3528], ["C", "2i", 0.0339, 0.8279, 0.3225], ["C", "2i", 0.0404, 0.2767, 0.4901], ["C", "2i", 0.1211, 0.3677, 0.1741], ["C", "2i", 0.1354, 0.3786, 0.3101], ["C", "2i", 0.1383, 0.2801, 0.7616], ["C", "2i", 0.1673, 0.4059, 0.5748], ["C", "2i", 0.1737, 0.9691, 0.1629], ["C", "2i", 0.2345, 0.9548, 0.5083], ["C", "2i", 0.2633, 0.512, 0.3973], ["C", "2i", 0.2814, 0.5278, 0.5301], ["C", "2i", 0.29, 0.0177, 0.4093], ["C", "2i", 0.379, 0.6339, 0.3471], ["C", "2i", 0.418, 0.7282, 0.9546], ["H", "2i", 0.0927, 0.0347, 0.131], ["H", "2i", 0.1276, 0.3056, 0.8506], ["H", "2i", 0.1369, 0.8659, 0.1041], ["H", "2i", 0.2337, 0.225, 0.7678], ["H", "2i", 0.2942, 0.9861, 0.5988], ["H", "2i", 0.2967, 0.0289, 0.1659], ["H", "2i", 0.3018, 0.6565, 0.956], ["H", "2i", 0.3083, 0.8228, 0.8145], ["H", "2i", 0.394, 0.676, 0.695], ["H", "2i", 0.396, 0.1032, 0.4173], ["H", "2i", 0.4577, 0.8194, 0.026], ["H", "2i", 0.4933, 0.3335, 0.0346], ["O", "2i", 0.1022, 0.867, 0.7256], ["O", "2i", 0.1842, 0.4277, 0.7069], ["O", "2i", 0.4001, 0.7897, 0.8322], ["O", "2i", 0.4083, 0.6559, 0.6104], ["N", "2i", 0.0733, 0.8354, 0.4528], ["N", "2i", 0.1114, 0.3589, 0.0646], ["N", "2i", 0.166, 0.9362, 0.2941], ["N", "2i", 0.467, 0.7308, 0.3041]]}}, "measured": ["Measured at 173 K: a = 8.021 Å, b = 8.583 Å, c = 10.689 Å, α = 94.19°, β = 104.40° and γ = 104.89° (Yi et al., Organic letters, 2009; COD 1504298). The relaxed volume is 4.5% smaller. In the measured cell, the relaxed fractional coordinates put every atom but H within 0.11 Å of its measured place, and every H within 0.21 Å. A measured place of H is often rough, above all where it was found with X-rays, which hardly see H and put it too near the atom that it is bonded to."], "notes_on_the_results": {"notes": ["DFT reaches this structure both by itself and after a learned potential has taken the relaxation's first steps. No distortion of lower symmetry was looked for, except any that an order of spins or orbitals brings, so the crystal may be unstable against one.", "The strongest bonds, judged by their lengths, form separate C₁₃H₈O₃N₄ and CH₄O groups, and the shortest contact between those is H–O at 1.57 Å. Between atoms other than H it is O–O at 2.53 Å.", "No moments survive from a start with parallel spins.", "The band gap is indirect, from the zone-boundary point k = (−0.5, 0.5, 0.5) to the zone-boundary point k = (0, 0, 0.5). The least direct gap lies at a point near k = (−0.31, 0.17, 0.48). Here k is in the reciprocal axes of the conventional cell.", "In our tests on crystals of molecules, so narrow a gap in r²SCAN+rVV10 was typically 25 to 40% narrower than HSE06's, which may itself be too narrow."]}, "run_times": {"relaxation_and_ground_state": ["The learned potential PET-MAD, first guess at the structure, which DFT may not use (68 atoms): 53 s on 4 vCPUs (AMD EPYC).", "r²SCAN+rVV10 single point, 2 runs (68 atoms, 18 k-points, spin-polarised): 20 to 23 s each on 16 vCPUs (Intel Xeon).", "r²SCAN+rVV10 relaxation, 4 runs (68 atoms): from 26 s (12 k-points, 8 steps) to 83 s (18 k-points, 16 steps) on 16 vCPUs (Intel Xeon), summing to 3.5 min.", "r²SCAN+rVV10 single point with band energies, 3 runs (68 atoms, 18 k-points): from 34 s (bands at 44 k-points) to 47 s (bands at 30 k-points) on 16 vCPUs (Intel Xeon), summing to 1.9 min.", "Together these used 1.7 vCPU-hours."]}}